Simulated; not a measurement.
{"material": "P4/mbm Nb₃B₂(110) on Fm-3m Ag(111)", "family": "joints between two conductors", "design": {"substrate": "Ag", "film": "Nb3B2", "fit": 1}, "method": "One abrupt interface between two stoichiometric slabs in vacuum, at 0 K, with the film strained to the substrate. Each crystal was relaxed beforehand in r²SCAN+rVV10 in VASP. The learned potential PET-MAD ranked its faces and endings, and with D3 chose the arrangement, and but for a ferromagnet set the film's thinning and inner displacements and each slab's far face, which DFT holds as they are. r²SCAN+rVV10 in our DFT code (PAW, 480 eV, dipole correction) relaxed up to 6 Å on each side of the interface, and the same atoms of each slab alone, for up to three pairs of endings. The values are those of the pair with the highest work of separation less what its two cuts cost in the potential.", "check_against_measurements": {"summary": "The works were compared with published values for 30 pairs. The 6 pairs of solid elements, whose values rest on estimated surface energies, were 0.27 J/m² off (root mean square), but the 24 of a metal on a carbide, nitride or boride, mostly measured as liquid drops and then raised by 28% (the median by which the solid metals' calculated surface energies exceed their liquids' measured surface tensions), were 1.3 J/m² too high on average, and their differences hardly beat predicting none (1.15 against 1.26 J/m²). The work functions of 41 faces, nearly all of elements, were 0.31 eV off, and 0.11 eV too low on average. Works between other compounds, and the distance, are unchecked. About a fifth of the library was added after this comparison: most of its magnets, ordered alloys and semimetals, every crystal of over 24 atoms, and those with Pr, Nd or a noble gas.", "properties": {"work of separation": {"bar": "missed, with an error in a change of 1.18 J/m², against a bar of 0.45 and 1.44 for predicting no change", "least_change_taken_as_resolved": "1.45 J/m²"}, "contact potential": {"bar": "missed, with an error in a change of 0.41 eV, against a bar of 0.30 and 0.82 for predicting no change", "least_change_taken_as_resolved": "0.45 eV"}}}, "warnings": ["Nothing tests whether the two crystals would react, or whether this interface could be grown. Other faces, endings or oxygen contents can give very different values."], "caution": "Some of these results are doubtful; see the notes after them.", "substrate": {"formula": "Ag", "space_group": "Fm-3m", "lattice_lengths_A": [4.083, 4.083, 4.083], "face": "(111)", "cells_in_the_ending": 1, "outer_planes_before_relaxing": "Ag, Ag at 2.4 Å", "bare_work_function_eV": 4.49}, "film": {"formula": "Nb3B2", "space_group": "P4/mbm", "lattice_lengths_A": [6.195, 6.195, 3.289], "face": "(110)", "cells_in_the_ending": 1, "outer_planes_before_relaxing": "Nb, Nb₂ at 0.6 Å, Nb at 1.3 Å, B at 1.9 Å", "bare_work_function_eV": 4.79}, "fit": "3 cells of Nb₃B₂(110) on 12 of Ag(111), with [1-10] along [01-1], in 86.6 Å² and 150 atoms; the film is strained by +1.4% and −1.1% in the plane and +0.1% along its normal", "values": {"work_of_separation_J_per_m2": 2.86, "shortest_distance_across_A": 2.68, "contact_potential_eV": 0.29}, "standard_errors": {}, "definitions": {"work_of_separation_J_per_m2": "The energy to part the interface into two relaxed slabs, with the film still strained.", "shortest_distance_across_A": "The shortest distance between an atom of the substrate and one of the film.", "contact_potential_eV": "The film's work function less the substrate's, on the bare faces that join."}, "search": ["the learned potential PET-MAD, with D3's dispersion, relaxed 30 placings of 3 pairs of endings, and has a work of separation of 3.08 J/m² for this one", "Nb₃B₂ ends, before relaxing and in one cell of its face, in Nb, Nb₂ at 0.6 Å, Nb at 1.3 Å, B at 1.9 Å"], "other_endings": ["in the same DFT with Nb₃B₂ ending in B, Nb₂B₂ at 0.9 Å, B at 1.8 Å, Nb at 2.5 Å, which ranks 0.40 J/m² behind: contact potential +0.29 eV and work of separation 2.47 J/m²", "in the same DFT with Nb₃B₂ ending in Nb, Nb at 0.6 Å, B at 1.3 Å, Nb₂B₂ at 2.2 Å, which ranks 0.62 J/m² behind: contact potential −0.78 eV and work of separation 2.34 J/m²"], "bonding": "shortest distance across 2.68 Å (Nb–Ag, the film's atom first); contacts within 1.17 times their covalent radii and 0.7 Å of both atoms' shortest: Nb–Ag 35.8 per nm² at 2.68–3.43 Å", "structure": {"cell_A": [[-4.33, -7.5, 0.0], [8.661, -5.0, 0.0], [0.0, 0.0, 38.4]], "symbols": "Ag Ag Ag Ag Ag Ag Ag Ag Ag Ag Ag Ag Ag Ag Ag Ag Ag Ag Ag Ag Ag Ag Ag Ag Ag Ag Ag Ag Ag Ag Ag Ag Ag Ag Ag Ag Ag Ag Ag Ag Ag Ag Ag Ag Ag Ag Ag Ag Ag Ag Ag Ag Ag Ag Ag Ag Ag Ag Ag Ag B Nb Nb B B B Nb Nb Nb Nb B Nb Nb B B B Nb Nb Nb Nb B Nb Nb B B B Nb Nb Nb Nb B Nb Nb B B B Nb Nb Nb Nb B Nb Nb B B B Nb Nb Nb Nb B Nb Nb B B B Nb Nb Nb Nb B Nb Nb B B B Nb Nb Nb Nb B Nb Nb B B B Nb Nb Nb Nb B Nb Nb B B B Nb Nb Nb Nb", "substrate_atoms": 60, "positions_from_the_learned_potential_A": [[-1.44, -5.83, 7.36], [-1.44, -7.5, 9.71], [-0.0, -6.67, 12.06], [-1.43, -5.85, 14.4], [-1.19, -7.63, 16.64], [5.78, -8.33, 7.36], [-2.89, -5.0, 9.71], [-1.44, -4.17, 12.06], [5.79, -8.29, 14.47], [-2.92, -5.09, 16.67], [2.89, -8.33, 7.36], [2.89, -10.0, 9.71], [4.33, -9.17, 12.06], [2.93, -8.26, 14.37], [2.63, -9.86, 16.58], [1.44, -5.83, 7.36], [1.44, -7.5, 9.71], [2.89, -6.67, 12.06], [1.41, -5.77, 14.44], [1.58, -7.3, 16.72], [0.0, -3.33, 7.36], [0.0, -5.0, 9.71], [1.44, -4.17, 12.06], [-0.06, -3.3, 14.48], [-0.11, -4.91, 16.84], [7.22, -5.83, 7.36], [-1.44, -2.5, 9.71], [0.0, -1.67, 12.06], [7.19, -5.86, 14.46], [-1.43, -2.52, 17.3], [4.33, -5.83, 7.36], [4.33, -7.5, 9.71], [5.77, -6.67, 12.06], [4.27, -5.8, 14.65], [4.48, -7.6, 16.92], [2.89, -3.33, 7.36], [2.89, -5.0, 9.71], [4.33, -4.17, 12.06], [2.81, -3.35, 14.44], [2.91, -5.02, 17.38], [1.44, -0.83, 7.36], [1.44, -2.5, 9.71], [2.89, -1.67, 12.06], [-2.86, -8.34, 14.4], [1.31, -2.43, 16.84], [4.33, -10.83, 7.36], [0.0, -0.0, 9.71], [-2.89, -6.67, 12.06], [4.29, -10.81, 14.35], [-4.28, -7.42, 16.66], [5.78, -3.33, 7.36], [5.77, -5.0, 9.71], [2.89, -11.67, 12.06], [5.73, -3.41, 14.37], [5.93, -5.09, 16.92], [0.0, -8.33, 7.36], [4.33, -2.5, 9.71], [1.44, -9.17, 12.06], [0.09, -8.39, 14.36], [4.21, -2.72, 16.72], [4.99, -11.23, 31.04], [1.35, -0.85, 30.42], [-1.48, -5.77, 30.42], [7.59, -6.73, 30.2], [6.72, -8.22, 30.19], [4.99, -11.23, 29.35], [-0.06, -3.31, 28.82], [6.06, -9.37, 28.2], [8.24, -5.59, 28.2], [-2.23, -7.06, 27.56], [7.15, -7.48, 26.9], [-0.84, -4.65, 25.99], [0.71, -1.97, 25.99], [5.45, -10.44, 25.99], [4.53, -12.01, 25.99], [7.15, -7.47, 25.07], [-2.23, -7.06, 24.43], [8.23, -5.61, 23.81], [6.07, -9.35, 23.81], [-0.07, -3.31, 23.19], [4.99, -11.23, 22.57], [1.33, -0.91, 21.65], [-1.45, -5.72, 21.65], [7.61, -6.69, 21.57], [6.7, -8.27, 21.57], [4.99, -11.23, 20.75], [-0.05, -3.32, 20.11], [6.08, -9.33, 19.35], [8.22, -5.62, 19.35], [-2.29, -7.03, 19.03], [-0.78, -7.89, 31.04], [4.24, -2.52, 30.42], [1.4, -7.44, 30.42], [1.81, -3.39, 30.2], [0.95, -4.89, 30.19], [-0.79, -7.89, 29.35], [2.82, -4.98, 28.82], [0.29, -6.04, 28.2], [2.47, -2.25, 28.2], [0.66, -8.73, 27.56], [1.38, -4.14, 26.9], [2.05, -6.31, 25.99], [3.59, -3.64, 25.99], [-0.33, -7.11, 25.99], [-1.25, -8.68, 25.99], [1.38, -4.14, 25.07], [0.66, -8.73, 24.43], [2.46, -2.27, 23.82], [0.3, -6.01, 23.82], [2.82, -4.98, 23.2], [-0.79, -7.89, 22.57], [4.22, -2.56, 21.65], [1.43, -7.39, 21.65], [1.83, -3.34, 21.6], [0.91, -4.93, 21.6], [-0.8, -7.89, 20.73], [2.82, -4.98, 20.21], [0.33, -6.06, 19.34], [2.52, -2.28, 19.34], [0.66, -8.73, 19.01], [2.1, -9.56, 31.04], [7.13, -4.19, 30.42], [4.29, -9.1, 30.42], [4.7, -5.06, 30.2], [3.83, -6.56, 30.19], [2.1, -9.56, 29.35], [5.71, -6.64, 28.82], [3.17, -7.7, 28.2], [5.36, -3.92, 28.2], [3.54, -10.39, 27.56], [4.26, -5.81, 26.9], [4.94, -7.98, 25.99], [6.48, -5.31, 25.99], [2.56, -8.77, 25.99], [1.64, -10.35, 25.99], [4.27, -5.81, 25.07], [3.54, -10.39, 24.43], [5.35, -3.94, 23.82], [3.19, -7.68, 23.82], [5.71, -6.64, 23.18], [2.1, -9.56, 22.57], [7.1, -4.24, 21.65], [4.32, -9.05, 21.65], [4.74, -5.02, 21.6], [3.82, -6.61, 21.6], [2.11, -9.57, 20.73], [5.7, -6.63, 20.1], [3.13, -7.67, 19.35], [5.32, -3.89, 19.35], [3.61, -10.43, 19.02]], "relaxed_positions_A": [[-1.44, -5.83, 7.36], [-1.44, -7.5, 9.71], [0.0, -6.67, 12.06], [-1.44, -5.84, 14.4], [-1.2, -7.64, 16.64], [5.78, -8.33, 7.36], [-2.89, -5.0, 9.71], [-1.44, -4.17, 12.06], [5.79, -8.31, 14.46], [-2.92, -5.09, 16.69], [2.89, -8.33, 7.36], [2.89, -10.0, 9.71], [4.33, -9.17, 12.06], [2.93, -8.26, 14.37], [2.62, -9.85, 16.6], [1.44, -5.83, 7.36], [1.44, -7.5, 9.71], [2.89, -6.67, 12.06], [1.42, -5.77, 14.43], [1.57, -7.29, 16.73], [0.0, -3.33, 7.36], [0.0, -5.0, 9.71], [1.44, -4.17, 12.06], [-0.05, -3.3, 14.45], [-0.1, -4.91, 16.82], [7.22, -5.83, 7.36], [-1.44, -2.5, 9.71], [0.0, -1.67, 12.06], [7.2, -5.86, 14.46], [-1.43, -2.52, 17.36], [4.33, -5.83, 7.36], [4.33, -7.5, 9.71], [5.77, -6.67, 12.06], [4.28, -5.81, 14.6], [4.47, -7.58, 16.9], [2.89, -3.33, 7.36], [2.89, -5.0, 9.71], [4.33, -4.17, 12.06], [2.82, -3.34, 14.43], [2.9, -5.01, 17.39], [1.44, -0.83, 7.36], [1.44, -2.5, 9.71], [2.89, -1.67, 12.06], [-2.87, -8.33, 14.4], [1.31, -2.45, 16.82], [4.33, -10.83, 7.36], [0.0, -0.0, 9.71], [-2.89, -6.67, 12.06], [4.29, -10.81, 14.37], [-4.28, -7.43, 16.69], [5.78, -3.33, 7.36], [5.77, -5.0, 9.71], [2.89, -11.67, 12.06], [5.73, -3.41, 14.37], [5.91, -5.09, 16.9], [0.0, -8.33, 7.36], [4.33, -2.5, 9.71], [1.44, -9.17, 12.06], [0.08, -8.38, 14.35], [4.21, -2.72, 16.73], [4.99, -11.23, 31.07], [1.35, -0.85, 30.44], [-1.48, -5.77, 30.45], [7.59, -6.72, 30.23], [6.72, -8.22, 30.22], [4.99, -11.22, 29.38], [-0.06, -3.31, 28.84], [6.06, -9.37, 28.23], [8.24, -5.58, 28.23], [-2.23, -7.06, 27.59], [7.15, -7.47, 26.93], [-0.84, -4.65, 26.02], [0.71, -1.97, 26.02], [5.45, -10.44, 26.02], [4.53, -12.01, 26.02], [7.15, -7.47, 25.1], [-2.23, -7.06, 24.46], [8.23, -5.61, 23.82], [6.07, -9.34, 23.82], [-0.07, -3.31, 23.22], [4.99, -11.23, 22.57], [1.33, -0.9, 21.65], [-1.45, -5.72, 21.65], [7.61, -6.68, 21.6], [6.69, -8.27, 21.6], [4.99, -11.23, 20.74], [-0.06, -3.31, 20.15], [6.08, -9.33, 19.38], [8.23, -5.61, 19.38], [-2.28, -7.03, 19.03], [-0.78, -7.89, 31.07], [4.24, -2.52, 30.44], [1.4, -7.43, 30.45], [1.81, -3.39, 30.23], [0.95, -4.89, 30.22], [-0.79, -7.89, 29.38], [2.82, -4.98, 28.84], [0.29, -6.03, 28.23], [2.47, -2.25, 28.23], [0.66, -8.73, 27.59], [1.38, -4.14, 26.93], [2.05, -6.31, 26.02], [3.59, -3.64, 26.02], [-0.33, -7.1, 26.02], [-1.24, -8.68, 26.02], [1.38, -4.14, 25.1], [0.66, -8.72, 24.46], [2.46, -2.27, 23.83], [0.3, -6.01, 23.83], [2.82, -4.97, 23.23], [-0.79, -7.89, 22.56], [4.22, -2.56, 21.64], [1.43, -7.39, 21.64], [1.84, -3.33, 21.62], [0.9, -4.94, 21.62], [-0.79, -7.89, 20.71], [2.82, -4.97, 20.24], [0.33, -6.04, 19.34], [2.5, -2.29, 19.34], [0.66, -8.72, 19.01], [2.1, -9.56, 31.07], [7.13, -4.19, 30.44], [4.29, -9.1, 30.45], [4.7, -5.06, 30.23], [3.83, -6.56, 30.22], [2.1, -9.56, 29.38], [5.71, -6.64, 28.84], [3.17, -7.7, 28.23], [5.36, -3.92, 28.23], [3.54, -10.39, 27.59], [4.26, -5.81, 26.93], [4.94, -7.98, 26.02], [6.48, -5.31, 26.02], [2.56, -8.77, 26.02], [1.64, -10.34, 26.02], [4.27, -5.81, 25.1], [3.54, -10.39, 24.46], [5.34, -3.94, 23.83], [3.19, -7.68, 23.83], [5.71, -6.64, 23.21], [2.1, -9.56, 22.57], [7.1, -4.23, 21.65], [4.32, -9.05, 21.65], [4.74, -5.01, 21.62], [3.81, -6.62, 21.62], [2.11, -9.56, 20.72], [5.7, -6.64, 20.14], [3.14, -7.66, 19.35], [5.31, -3.91, 19.35], [3.6, -10.42, 19.02]], "largest_force_eV_per_A": 0.028}, "notes_on_the_results": {"known_limit": "Where a line on other endings gives only their values, their warnings weren't printed. Such an ending may have a field, charge in its bands, next to no gap or rearranged atoms, as about half of those in a test of junctions did. "}, "run_times": ["structure search with the learned potential PET-MAD and D3 (150 atoms): 257 s on 16 vCPUs (Intel Xeon).", "r²SCAN+rVV10 relaxation of a slab in our DFT code, 7 runs (60 to 150 atoms): 58 to 418 s each on 16 vCPUs (AMD EPYC, Intel Xeon).", "r²SCAN+rVV10 single point of a slab in our DFT code, 7 runs (60 to 150 atoms): 69 to 702 s each on 16 vCPUs (AMD EPYC, Intel Xeon)."]}